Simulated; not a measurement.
{"formula": "CaMnSe2", "space_group": "R-3m", "property": "band gap", "method": {"name": "HSE06, without phonons or spin–orbit coupling", "program": "dft", "known_error": "In our tests on eight chalcogenides of divalent manganese, HSE06 missed the measured gap by 0.3 eV on average, and was about 1 eV too narrow in the one oxide."}, "notes": ["Whether the gap is direct is judged in the zone of the magnetic cell, which is 4 times as large as the crystal's primitive cell and folds its bands.", "Excitations within a partly filled d shell can absorb light far below this gap.", "The remaining notes are on the crystal's structure and ground state.", "r²SCAN can choose the wrong magnetic order, or give one to a crystal that really has none."], "values": {"band_gap_eV": 2.81, "gap_type": "indirect", "least_direct_gap_eV": 2.91}, "structure": {"cell": {"a": 4.033, "c": 19.627}, "sites": [["Ca", "3a", 0, 0, 0], ["Mn", "3b", 0, 0, 0.5], ["Se", "6c", 0, 0, 0.2426]], "relaxed_in": "r²SCAN", "starting_structure": "a calculated one from the Materials Project"}, "ground_state": {"method": "r²SCAN", "program": "dft", "energy_above_hull_meV_per_atom": 59, "band_gap_eV": 1.92, "magnetic_order": "antiferromagnetic"}, "run_times": {"this_property": ["HSE06 single point with band energies (16 atoms, 3×3×3 k-mesh, bands at 6 k-points, spin-polarised): 93 s on 16 vCPUs (Intel Xeon)."]}}